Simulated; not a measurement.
{"formula": "Ti6O", "space_group": "P-31c", "property": "barrier to an atom's migration", "of": {"atom": "O", "mechanism": "interstitial", "path": "the easiest that leads in all three directions"}, "method": {"name": "r²SCAN in a supercell, on paths from nudged elastic bands in the learned potential PET-MAD", "program": "The DFT code, with UPET 0.3.1 and ASE 3.30 for the paths"}, "notes": ["The barrier is the least energy, above the lowest form of one isolated interstitial, at which the hops that were found join into one network in three directions. The energy to make the interstitial, its binding to other defects, and zero-point motion are left out.", "The supercell has 56 atoms and repeats every 9.4 Å, with the crystal's lattice held. The interstitial is neutral, since the crystal is a metal.", "The potential's own values and the hops' lengths come from structures that the learned potential PET-MAD relaxed and DFT didn't. The potential was trained on r²SCAN.", "Fixed settings of the search for hops, unless a run says otherwise: BFGS relaxes the defect's forms to 0.015 eV/Å or for 150 steps, whichever comes first. A band starts with 5 to 9 images between its ends, and has springs of 1 eV/Å² and the improved tangent. FIRE moves it to 0.3 eV/Å or for 25 steps, and then, with its top image climbing and looser limits for the others, to 0.04 eV/Å or for 80 steps. A band that passes a resting place is split there. A top image that hasn't settled is then moved on its own, by BFGS. A hop is given up if its ends relax to other places, if over 0.12 eV/Å is left on its top image, or if an atom jumps over 2.2 Å between images. In a larger cell BFGS relaxes each form and saddle to 0.01 eV/Å or for 110 steps, with a saddle kept from moving along its band. Any band still running 120 minutes into the search is stopped, and so is any relaxation at 180 minutes.", "Fixed settings of DFT's correction of a hop: it takes up to 10 quasi-Newton steps, which start from the potential's force constants and move no atom over 0.2 Å. They end once the next is predicted to change the energy by under 0.02 eV, or 0.06 after the last that is allowed, and that change is added. A saddle whose first forces reach 0.15 eV/Å (rms) is also tested by a step off it, if any step is left."], "caution": "Some of these results are doubtful; see the notes after them.", "values": {"barrier_in_all_three_directions_eV": 2.7, "hops_calculated_in_DFT": [{"between": "form C and form D", "length_Å": 2.94, "direction": "along ⟨1 −1 0⟩", "saddle_above_the_lowest_form_eV": 2.28}, {"between": "form C and form A", "length_Å": 3.77, "saddle_above_the_lowest_form_eV": 2.7}, {"between": "form B and form D", "length_Å": 3.72, "saddle_above_the_lowest_form_eV": 2.73}, {"between": "form A and form D", "atoms_move_by_Å": [2.95, 2.45], "saddle_above_the_lowest_form_eV": 2.8}, {"between": "form D and form D", "length_Å": 2.94, "saddle_above_the_lowest_form_eV": 2.92}, {"between": "form B and form D", "length_Å": 3.83, "saddle_above_the_lowest_form_eV": 2.93}, {"between": "form A and form D", "length_Å": 3.83, "saddle_above_the_lowest_form_eV": 2.93}, {"between": "form B and form D", "atoms_move_by_Å": [2.95, 2.45], "saddle_above_the_lowest_form_eV": 3.0}], "energy_above_the_lowest_form_eV": {"form B": 0.0, "form C": 0.11, "form A": 0.22}, "neighbours_of_the_moving_atom": {"at_the_limiting_saddle": "3 Ti at 1.84 to 1.94 Å, 1 more Ti at 2.37 Å and 1 O at 2.38 Å", "nearest_other_atom_there": "Ti at 2.90 Å", "nearest_Ti_there_had_they_not_moved": "1.62 to 1.85 Å"}, "by_the_learned_potential_alone": {"barrier_in_all_three_directions_without_size_correction_eV": 2.41, "energies_along_the_limiting_hop_without_size_correction_eV": [0.03, 1.08, 2.12, 1.59, 1.35, 1.82, 2.41, 1.27, 0.0], "limiting_hop_bows_by_Å": 0.8}}, "structure": {"cell": {"a": 5.103, "c": 9.444}, "sites": [["Ti", "12i", -0.005, 0.3316, 0.619], ["O", "2c", "1/3", "2/3", 0.25]], "relaxed_in": "r²SCAN", "starting_structure": "a measured one from the Crystallography Open Database"}, "ground_state": {"method": "r²SCAN", "program": "dft", "energy_above_hull_meV_per_atom": 0, "magnetic_order": "none"}, "notes_on_the_results": {"notes": ["As the potential relaxes it in this supercell, without DFT, the interstitial can rest in several forms. Form A is at (0.67, 0.33, 0.25), with 6 Ti at 2.11 Å and 3 O at 2.93 Å. Form B, which is 0.02 eV higher, is at (0.00, 0.00, 0.25), with 6 Ti at 2.11 Å and 3 O at 2.93 Å. Form C, which is 0.03 eV higher, is at (0.00, 0.00, 0.00), with 6 Ti at 2.07 Å. Form D, which is 0.35 eV higher, is at (0.67, 0.33, 0.01), with 6 Ti at 2.03 to 2.11 Å and 1 O at 2.52 Å.", "For the lowest interstitial and 1 of the other forms, DFT's energy is that of a structure which the potential relaxed and DFT didn't, since DFT's forces on it were already small.", "The barrier isn't corrected for the strain between the defect and its periodic copies, which is often worth 0.1 eV. The potential's correction, from a cell of 168 atoms (13.9 Å), wasn't applied, since the potential is too far from r²SCAN here.", "In the potential, and before any correction for the cell's size, the limiting hop has a resting place on the way, 1.05 eV below the saddle.", "On the potential's interstitial and saddle, r²SCAN found forces of 0.12 eV/Å (rms). Relaxing the saddle in r²SCAN moved atoms by up to 0.06 Å. That took 1 step for the saddle.", "The easiest path, which crosses the crystal in the ab plane, takes 2.28 eV, by a calculation that rests partly on structures which only the potential relaxed.", "In the supercell the potential has 2.15 eV for the saddle that limits its own easiest path, and on the same structures, with no atom moved, a second potential, PET-OMat, has 1.98 eV.", "The search follows a limited number of forms and hops, and can miss a lower path. Of 15 candidate hops, 13 were followed to a saddle."]}, "run_times": {"this_property": ["The learned potential PET-MAD, relaxations and nudged elastic bands for an interstitial's hops (57 atoms, at least 13 paths, minima and saddles relaxed again with 169 atoms): 81 min on 16 vCPUs (AMD EPYC).", "The learned potential PET-MAD, finite-difference Hessian to precondition DFT's steps, 11 runs (57 atoms): 38 to 58 s each on 4 vCPUs, summing to 8.8 min.", "r²SCAN single point, 25 runs (57 atoms, 80 k-points): 30 s to 2.8 min each on 16 vCPUs, summing to 54 min.", "Together these used 37 vCPU-hours."]}}